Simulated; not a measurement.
{"formula": "La2YRhAl3Si2", "space_group": "Amm2", "property": "orbital make-up of the electronic states", "method": {"name": "r²SCAN, with Löwdin's projections of the states", "program": "our DFT code", "known_error": "In our tests on 61 crystals, our DFT code and VASP agreed within 0.05 eV on a centre and 1 point on a share nine times in ten, but another choice of orbitals often changes a share by 10 to 60% of itself, and typically moves a centre by 0.1 eV, or by 0.3 for an early metal's d and 0.7 for a metal's p."}, "notes": ["Our DFT code projects the states on free atoms' orbitals, made orthogonal by Löwdin's method, and our own script averages over energy, so counts and shares are approximate.", "A shell's centre is the mean energy of the middle 80% of its filled states, over all its element's atoms, and its marks are the means around their 10% and 90% points. Its count includes its share of the bonds, so a formally empty shell has one too.", "Energies are from the Fermi level, and states are counted down to −12 eV, or −17 for La 5d, Y 4d, Al 3p and Si 3p. A shell may have gaps between its marks, so its centre is a mean and needn't be a level. Weight in a distant band can pull a mark far out, and the centre too.", "Densities of states are of both spins, and are converged to about 5%, except beside narrow peaks and in dips. Those at the Fermi level are averaged over about 0.1 eV, so beside a steep edge they take in its tail.", "The rest of the states lies in shells that aren't named, such as most elements' outer s, or in no orbital, as between the atoms. Most metals' empty p shells aren't projected on, so their neighbours' counts and shares take in part of that weight.", "The d shells of La and Y are wide enough to take in part of the neighbours' states, so their weight in the filled states and at the Fermi level can be too high.", "The f shell of La is empty in the free atom, so its count is mixed in from other states, and its weight in the filled states and at the Fermi level depends much on the projection."], "structure": {"cell": {"a": 4.332, "b": 12.531, "c": 7.045}, "sites": [["La", "4d", 0, 0.207, 0], ["Y", "2a", 0, 0, 0.3823], ["Rh", "2a", 0, 0, 0.7911], ["Al", "2b", 0.5, 0, 0.0246], ["Al", "4e", 0.5, 0.1071, 0.6721], ["Si", "4e", 0.5, 0.1555, 0.2975]], "relaxed_in": "r²SCAN", "starting_structure": "a calculated one from the Open Quantum Materials Database"}, "values": {"filled_shells": {"La 5d": {"electrons_per_atom": 2.3, "centre_eV": -2.48, "lower_mark_eV": -6.6, "upper_mark_eV": -0.4}, "La 4f": {"electrons_per_atom": 0.2, "centre_eV": -1.85, "lower_mark_eV": -4.4, "upper_mark_eV": -0.4}, "Y 4d": {"electrons_per_atom": 2.1, "centre_eV": -2.49, "lower_mark_eV": -6.9, "upper_mark_eV": -0.4}, "Rh 4d": {"electrons_per_atom": 8.3, "centre_eV": -2.7, "lower_mark_eV": -4.0, "upper_mark_eV": -1.6}, "Al 3p": {"electrons_per_atom": 2.1, "centre_eV": -3.1, "lower_mark_eV": -7.5, "upper_mark_eV": -0.6}, "Si 3p": {"electrons_per_atom": 2.9, "centre_eV": -2.47, "lower_mark_eV": -5.3, "upper_mark_eV": -1.1}}, "states_at_the_fermi_level_per_eV_per_atom": 0.33, "mean_states_per_eV_per_atom_in_ranges_from_the_fermi_level": {"−1.5 to 0 eV": 0.47, "−0.3 to 0 eV": 0.38, "0 to 0.3 eV": 0.33, "0 to 1.5 eV": 0.51}, "shares_at_the_fermi_level_percent": {"La 5d": 34, "Al 3p": 21, "Y 4d": 15, "Rh 4d": 10, "Si 3p": 7, "La 4f": 3, "the rest": 8}, "states_at_the_fermi_level_per_eV_per_atom_of_its_element": {"La 5d": 0.52, "La 4f": 0.053, "Y 4d": 0.46, "Rh 4d": 0.31, "Al 3p": 0.21, "Si 3p": 0.11}}, "ground_state": {"method": "r²SCAN", "program": "our DFT code", "energy_above_hull_meV_per_atom": 43, "magnetic_order": "none"}, "notes_on_the_results": {"notes": ["Within 1.5 eV of the Fermi level the density of states, per eV and atom and averaged over about 0.1 eV, is highest (1.14) at the upper end of that range. Within 1.5 eV of the Fermi level it is lowest (0.33) at +0.15 eV."]}, "run_times": {"this_property": ["Our DFT code, r²SCAN single point with density of states (9 atoms, 288 k-points, 1,815-point k-mesh for the density of states): 34 s on 16 vCPUs (AMD EPYC)."]}}